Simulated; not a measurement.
{"step": "Me-amd* + O* → CH3NC(CH3)NCH2* + OH*", "abbreviations": {"Me-amd": "N,N'-dimethylacetamidinate, C4H9N2"}, "face": "Ru(10-11)", "about": "Part of a network of reactions for the thermal atomic layer deposition of Ru on itself. The slab was cut from the crystal at rev-vdW-DF2's lattice (a = 2.711, c = 4.276 Å), and is 6.5 Å thick, with its lowest 50% of atoms held. In rev-vdW-DF2 its surface energy is 10% above that of the lowest face that was tried, (0001). In rev-vdW-DF2's tests of this slab with Cl, CO and an adatom, a finer k-mesh than the energies' moved an energy of adsorption by up to 0.02 eV (1.0%), a wider cell (where the site was the same) by 0.008 eV (0.4%), and more held layers by 0.09 eV (4.8%), where the percentages are of those energies' mean size.", "method": "Plane-wave PAW DFT in our DFT code. rev-vdW-DF2 made the structures and vibrations, from starts that learned potentials proposed, and r²SCAN+rVV10, optB88-vdW and RPBE are single points on those structures. optB88-vdW is close kin to rev-vdW-DF2, so their agreement shows little, and RPBE has no dispersion, so it binds large fragments too weakly. A star marks what is adsorbed. Each fragment is alone in its cell on a clean face, where a film that grows is crowded and rough. Energies are electronic, with no zero-point energy unless they say so. The slab is Ru56, with its lowest 28 atoms held, in a cell of 0.93 nm² by 25 Å, with a dipole correction. Its k-mesh is 2×2 shifted for structures and 3×3 for energies, which are extrapolated from a Gaussian smearing of 0.2 eV. Each energy had a search for lower electronic states. rev-vdW-DF2's also tested for a magnet, and the other methods have spin only where it found one. Wavenumbers are with the slab held still, so by the reduced mass the stretch of a bond to one of its atoms is too low, by up to about half where that atom is much the lighter. Reactants and products are each at their lowest found, and apart, from runs that aren't among those timed here. Atoms count as bonded within 1.22 times the sum of their covalent radii plus 0.1 Å, and hollows of different stacking aren't told apart.", "search": "The learned potential PET-MAD began 18 scans and 40 guesses with the bonds half made, and refined the lowest, which it also tried at 24 other places. Another learned potential climbed from 32 copies of the lowest tops. DFT tried 3 of the lowest paths, and a lower one may exist. Moves between sites and conformers are taken to be faster than the step. One calculator jumped between all these structures, which is the likely cause of any warning on its trajectory's energy.", "known_errors": ["Against 15 barriers of small molecules on Ru, Rh, Ir and NiAl, derived from measurements (three are those of functionals that match molecular beams, one of them RPBE), the mean absolute error was 0.41 eV (46% of the mean size) in rev-vdW-DF2, 0.50 (55%) in r²SCAN+rVV10, 0.35 (39%) in optB88-vdW and 0.16 (18%) in RPBE. On average rev-vdW-DF2 put the 7 from the gas 0.56 eV (77%) too low, the 5 splittings on the surface 0.29 eV (31%) too low and the 3 recombinations 0.28 eV (22%) too high. In rev-vdW-DF2, 29 differences between them of over 0.2 eV (0.87 on average) were 58% off, and 86% had the right sign. So rev-vdW-DF2 missed our pass mark (0.2 eV and 25%, with differences under 50% off and 85% right in sign). RPBE met it. Trends between faces are barely tested. No measured case had a halogen, a precursor or a large ligand, or was on Mo or a silicide.", "A random 162 steps were searched again on PET-MAD alone, about three times as hard and from another seed. In rev-vdW-DF2 its top was over 0.1 eV lower (about 14% of a typical barrier) in 24, and that much higher in 11. Only 10 of the lower ones were converged saddles that lead to the products, and those were at most 0.5 eV lower.", "As a test of the program alone, VASP made r²SCAN+rVV10 single points on the same structures for 1099 steps of smaller fragments without spin. Its barriers differed from our DFT code's by a mean 0.004 eV (0.6% of their mean size), and by at most 0.03."], "outcome": "The top is a saddle that was converged on DFT's forces, with a negative curvature along its mode. DFT relaxations from its two sides gave the structures before and after it. Those could stop at 0.05 eV/Å, so either may be a shelf and no true minimum.", "top_above_the_reactants_eV": {"rev-vdW-DF2": 1.49, "r²SCAN+rVV10": 1.52, "optB88-vdW": 1.57, "RPBE": 1.64, "range": "0.15 eV, 10% of their mean size (0.08 eV without RPBE)"}, "reaction_energy_eV": {"rev-vdW-DF2": 0.26, "r²SCAN+rVV10": 0.24, "optB88-vdW": 0.3, "RPBE": 0.22, "range": "0.08 eV, 31% of their mean size (0.06 eV without RPBE)", "signs": "agree"}, "rates": {"about": "By transition-state theory, at kT/h over the highest in free energy of the top and the two sides, with no tunnelling, diffusion or count of equivalent paths. Where two fragments meet, a constant is per site, and is to be multiplied by both coverages. The adsorbate's atoms vibrate harmonically on a rigid slab, with imaginary modes and those under 50 cm⁻¹ raised to that, which understates the entropy of what is loosely bound.", "°C": [200, 300, 400], "forward": {"rev-vdW-DF2_zero_point_change_to_the_top_eV": -0.19, "rev-vdW-DF2_prefactor_over_the_top_at_300_°C_per_s": "4.8e+12", "log10_rate_constant_per_s": {"rev-vdW-DF2": [-1.3, 1.2, 3.0], "r²SCAN+rVV10": [-1.6, 1.0, 2.8], "optB88-vdW": [-2.1, 0.6, 2.4], "RPBE": [-2.8, -0.1, 1.9], "range": [1.5, 1.3, 1.1], "range_without_RPBE": [0.8, 0.6, 0.6]}}, "backward": {"rev-vdW-DF2_zero_point_change_to_the_top_eV": -0.1, "rev-vdW-DF2_prefactor_over_the_top_at_300_°C_per_s": "5.6e+11", "log10_rate_constant_per_s": {"rev-vdW-DF2": [-0.2, 1.8, 3.3], "r²SCAN+rVV10": [-0.8, 1.4, 2.9], "optB88-vdW": [-0.6, 1.5, 3.0], "RPBE": [-2.3, 0.1, 1.8], "range": [2.1, 1.7, 1.5], "range_without_RPBE": [0.6, 0.4, 0.4]}}}, "in_rev-vdW-DF2": {"apart": {"Me-amd*": "N to 2 Ru (×2); C to 2 Ru", "O*": "O to 3 Ru", "CH3NC(CH3)NCH2*": "C to 2 Ru; N to 2 Ru; N to 1 Ru", "OH*": "O to 3 Ru"}, "along_the_path": {"before": {"eV_against_the_top_on_the_structures_mesh": -1.57, "parting_C12–H14_Å": 1.09, "forming_H14–O16_Å": 2.36, "bonded": "N to 2 Ru (×2); C to 2 Ru; O to 3 Ru"}, "top": {"eV_against_the_top_on_the_structures_mesh": 0.0, "parting_C12–H14_Å": 1.46, "forming_H14–O16_Å": 1.24, "bonded": "N to 2 Ru (×2); C to 1 Ru (×2); O to 3 Ru"}, "after": {"eV_against_the_top_on_the_structures_mesh": -0.74, "parting_C12–H14_Å": 3.15, "forming_H14–O16_Å": 0.97, "bonded": "N to 2 Ru (×2); C to 1 Ru (×2); O to 3 Ru"}}, "at_the_top": {"bonds_to_the_slab_Å": {"N5–Ru(s)": [2.09, 2.12], "C6–Ru(s)": [2.17], "N11–Ru(s)": [2.04, 2.04], "C12–Ru(s)": [2.39], "O16–Ru(s)": [2.04, 2.08, 2.37]}, "own_bonds_Å": {"C1–N5": 1.47, "N5–C6": 1.4, "C6–C7": 1.51, "C6–N11": 1.44, "N11–C12": 1.43, "H14–O16": 1.24}, "bader_charge_e": -1.36, "bader_charges_e": {"C1": 0.31, "N5": -1.01, "C6": 0.59, "C7": 0.03, "N11": -1.04, "C12": 0.11, "O16": -0.96}, "work_function_eV": {"clean": 5.2, "with_it": 4.01}, "d_band_centre_of_the_bonded_atoms_when_clean_eV": -1.38, "largest_move_of_a_slab_atom_Å": 0.19, "wavenumbers_cm-1": "1503i 123 129 142 145 170 225 238 262 285 292 319 355 364 435 506 526 561 588 618 761 859 949 1007 1028 1050 1069 1087 1104 1161 1209 1254 1311 1349 1383 1396 1402 1409 1423 1436 2893 2907 2913 2956 2990 3005 3008 3039", "structure_Å": "C1 0.00 0.00 2.58; H2 -0.96 0.28 3.04; H3 0.44 0.90 2.12; H4 0.69 -0.36 3.36; N5 -0.15 -1.04 1.56; C6 -0.91 -2.18 1.86; C7 -1.70 -2.26 3.15; H8 -2.35 -1.39 3.28; H9 -2.33 -3.16 3.12; H10 -1.02 -2.33 4.02; N11 -0.41 -3.44 1.41; C12 0.45 -4.28 2.19; H13 -0.09 -5.14 2.63; H14 1.38 -5.27 1.66; H15 1.05 -3.72 2.93; O16 2.07 -6.27 1.39; Ru(s) 0.93 -1.11 -0.23; Ru(s) -1.76 -1.11 0.17; Ru(s) 0.91 -3.81 -0.10; Ru(s) -1.85 -3.93 0.05; Ru(s) 0.90 -6.58 -0.30; Ru(s) 3.14 -5.22 0.00; Ru(s) 3.10 -7.89 0.01"}}, "run_times": ["a search for a fragment's poses with the learned potential PET-MAD (71 atoms): 918 s on 16 vCPUs (Intel Xeon).", "a search for a step's saddles with the learned potential PET-MAD (72 atoms): 780 s on 16 vCPUs (Intel Xeon).", "rev-vdW-DF2 search for a saddle and its ends in our DFT code, with the learned potential PET-MAD choosing the steps, 2 runs (72 atoms): 472 to 1,331 s each on 16 vCPUs (AMD EPYC, Intel Xeon).", "rev-vdW-DF2 relaxation of a slab in our DFT code (56 atoms): 27 s on 16 vCPUs (AMD EPYC).", "rev-vdW-DF2 single point on a slab in our DFT code, with a search for lower electronic states, 3 runs (56 to 72 atoms): 19 to 450 s each on 16 vCPUs (AMD EPYC, Intel Xeon).", "r²SCAN+rVV10 single point on a slab in our DFT code, with a search for lower electronic states, 2 runs (56 to 72 atoms): 107 to 565 s each on 16 vCPUs (AMD EPYC, Intel Xeon).", "optB88-vdW single point on a slab in our DFT code, with a search for lower electronic states, 2 runs (56 to 72 atoms): 49 to 68 s each on 16 vCPUs (AMD EPYC, Intel Xeon).", "RPBE single point on a slab in our DFT code, with a search for lower electronic states, 2 runs (56 to 72 atoms): 29 to 45 s each on 16 vCPUs (AMD EPYC).", "searches for saddles and their ends with a learned potential, and not DFT (72 atoms): 20 s on one shared H100.", "rev-vdW-DF2 force constants of an adsorbate by finite differences in our DFT code, 3 runs (72 atoms): 473 to 1,315 s each on 16 vCPUs (AMD EPYC, Intel Xeon)."]}